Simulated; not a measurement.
{"formula": "NiFe2O4", "space_group": "Imma", "property": "the phonon spectrum, its stability, and the vibrational entropy and zero-point energy", "method": {"name": "harmonic phonons, starting from the crystal as relaxed in r²SCAN+U (U = 2.4 eV on Ni and 2.5 eV on Fe)", "program": "dft", "settings": {"functional": "PBEsol"}, "run_in": "PBEsol", "as_run": ["The crystal was first relaxed again in that method, from 10.42 to 9.85 Å³ per atom. There it has lost its gap, so these are the phonons of another electronic state. Its largest moment there is 3.40 μB, where r²SCAN+U gave 3.96."], "by_quantity": ["standard entropy: PBEsol, harmonic, at 298 K, on the crystal relaxed again in that", "heat capacity: PBEsol, harmonic, at constant volume, at 298 K, on the crystal relaxed again in that", "highest phonon at Γ without LO–TO splitting: PBEsol, harmonic, on the crystal relaxed again in that"], "in_general": "Force constants come from frozen waves, after relaxing the crystal again if the functional is another, and the LO–TO splitting from Born charges. Anharmonicity is left out, so a structure that heat keeps stable can have imaginary modes. Soft modes depend strongly on the cell, and therefore on the functional. Nine in ten simple crystals' entropies lie within 6% of measured ones (76 tests; CRC Handbook; Robie and Hemingway, 1995). The DFT code gives the forces and Born charges. Our own scripts find the force constants and frequencies at the calculated wavevectors. phonopy interpolates between them, and the scripts sum over its modes.", "caveats": ["The real crystal is a cubic inverse spinel, with Ni and Fe mixed on the octahedral sites. This is an ordered model of it, in Imma, whose a and b axes lie at 45° to the cube's."]}, "notes": ["Dispersion: every mode's frequency in cm⁻¹ along three lines from Γ, in the reciprocal axes of the conventional cell, up to the wave that doubles the primitive cell. A point with * is interpolated."], "values": {"has_no_imaginary_phonon_by_PBEsol": true, "lowest_optical_phonon_at_Γ_(negative_if_imaginary)_by_PBEsol_in_cm⁻¹": 96, "highest_phonon_at_Γ_without_the_LO_shift_by_PBEsol_in_cm⁻¹": 622, "lowest_phonon_among_the_waves_that_double_the_cell_(negative_if_imaginary)_by_PBEsol_in_cm⁻¹": 69, "most_imaginary_phonon_(negative_or_0_if_there_is_none)_by_PBEsol_in_cm⁻¹": 0, "top_of_the_phonon_spectrum_by_PBEsol_in_cm⁻¹": 623, "mean_phonon_frequency_by_PBEsol_in_cm⁻¹": 329, "ratio_of_the_lowest_phonon_gap's_upper_edge_to_its_lower_(1_if_there_is_no_gap)_by_PBEsol": 1.21, "zero-point_energy_by_PBEsol_in_meV_per_atom": 61.1, "vibrational_entropy_at_298_K_by_PBEsol_in_J/(K·mol_of_atoms)": 19.6, "harmonic_heat_capacity_at_298_K_by_PBEsol_in_J/(K·mol_of_atoms)": 19.9}, "structure": {"cell": {"a": 5.931, "b": 5.904, "c": 8.333}, "sites": [["Ni", "4a", 0, 0, 0], ["Fe", "4c", 0.25, 0.25, 0.25], ["Fe", "4e", 0, 0.25, 0.6211], ["O", "8h", 0, 0.0145, 0.2481], ["O", "8i", 0.2411, 0.25, 0.0095]], "relaxed_in": "r²SCAN+U (U = 2.4 eV on Ni and 2.5 eV on Fe)", "starting_structure": "a calculated one from the Materials Project"}, "notes_on_the_results": {"notes": ["Harmonic phonons with PBEsol, by frozen waves at 5 distinct wavevectors, interpolated by phonopy from a superlattice that is at least 11 Å across. The crystal was first relaxed again in that method, from 10.42 to 9.85 Å³ per atom. There it has lost its gap, so these are the phonons of another electronic state. Its largest moment there is 3.40 μB, where r²SCAN+U gave 3.96. The electrons are smeared by 0.15 eV, which weakens any anomaly that comes from the Fermi surface.", "Structure in PBEsol: {\"group\": \"Imma\", \"cell\": {\"a\": 5.782, \"b\": 5.85, \"c\": 8.158}, \"sites\": [[\"Ni\", \"4a\", 0, 0, 0], [\"Fe\", \"4c\", 0.25, 0.25, 0.25], [\"Fe\", \"4e\", 0, 0.25, 0.6245], [\"O\", \"8h\", 0, 0.0104, 0.2478], [\"O\", \"8i\", 0.2389, 0.25, 0.0071]]} Neighbours: Ni has 6 O (4 at 2.01 and 2 at 2.02 Å) [NiO₆ octahedron, angles 87 to 93°]. Fe1 has 6 O (2 at 1.98 and 4 at 2.01 Å) [FeO₆ octahedron]. Fe2 has 4 O at 1.85 Å [FeO₄ tetrahedron]. O1 has 3 Fe (1 at 1.85 and 2 at 2.01 Å) and 1 Ni at 2.02 Å. O2 has 2 Fe at 1.85 and 1.98 Å and 2 Ni at 2.01 Å. The shortest Fe–Fe distance is 2.89 Å, Ni–Fe 2.90 Å and Ni–Ni 2.92 Å.", "Stability: no mode is imaginary at the wavevectors that were calculated, and the interpolation finds none between them, though it can miss a weak instability to a uniform strain.", "At Γ the optical modes are at 96, 117, 117, 129, 155, 185, 186, 191, 193, 194, 200, 273, 288, 288, 294, 300, 306, 306, 318, 322, 335, 362, 367, 376, 378, 389, 401, 412, 413, 433, 442, 548, 555, 563, 565, 567, 570, 605 and 622 cm⁻¹. The whole spectrum's top is 623 cm⁻¹.", "On the zone's boundary, where a wave doubles the cell, the lowest mode at each point is 69 cm⁻¹ at q = (0, 0, 1), 75 cm⁻¹ at q = (0, 1/2, 1/2), 92 cm⁻¹ at q = (1/2, 0, 1/2) and 103 cm⁻¹ at q = (1/2, 1/2, 0). The softest has 84% of its kinetic energy on Fe and 16% on O, and moves the atoms mostly along a. Fe moves furthest. Here q is in the reciprocal axes of the conventional cell.", "Branches, with each element's share of their kinetic energy: 34 from 0 to 442 cm⁻¹ (50% O, 33% Fe, 17% Ni); 6 from 534 to 588 cm⁻¹ (88% O, 12% Fe); 2 from 605 to 623 cm⁻¹ (91% O). The widest gap between them spans 92 cm⁻¹. The lowest gap runs from 442 to 534 cm⁻¹, and the frequency of its upper edge is 1.21 times that of its lower edge.", "The mean frequency is 329 cm⁻¹. By element it is 221 for Ni, 227 for Fe and 406 for O. At 298 K the root-mean-square displacement along one axis, averaged over all directions, is 0.070 Å for Ni, 0.078 Å for Fe and 0.080 Å for O.", "The zero-point energy is 61.1 meV per atom, and the vibrational free energy, with it, is 35 meV per atom at 298 K, −53 at 600 K and −225 at 1000 K. At 298 K the entropy is 19.6 and the heat capacity at constant volume 19.9 J/(K·mol of atoms), which is 80% of 3R. These leave out anharmonicity, thermal expansion, the electrons' part and the spins' part.", "Along (ζ, 0, 0), ζ = 0: 0 (×3), 96, 117, 117, 129, 155, 185, 186, 191, 193, 194, 200, 273, 288, 288, 294, 300, 306, 306, 318, 322, 335, 362, 367, 376, 378, 389, 401, 412, 413, 433, 442, 548, 555, 563, 565, 567, 570, 605, 622; ζ = 1/2*: 89, 97, 102, 115, 130, 145, 157, 163, 183, 186, 188, 196, 226, 261, 270, 272, 277, 305, 308, 313, 318, 319, 338, 346, 361, 365, 380, 383, 386, 395, 399, 413, 422, 424, 540, 541, 563, 564, 565, 576, 610, 617; ζ = 1: 69, 96, 111, 118, 131, 141, 153, 168, 176, 201, 212, 224, 235, 248, 282, 282, 287, 290, 292, 293, 299, 335, 357, 360, 368, 373, 390, 396, 398, 400, 403, 405, 413, 425, 546, 554, 560, 561, 561, 563, 610, 617.", "Along (0, ζ, 0), ζ = 0: as above; ζ = 1/2*: 81, 92, 97, 106, 141, 146, 149, 159, 168, 183, 188, 204, 244, 252, 274, 275, 277, 284, 298, 312, 323, 327, 329, 349, 360, 372, 374, 379, 393, 411, 415, 416, 425, 426, 550, 552, 556, 557, 563, 581, 609, 622; ζ = 1: 69, 96, 111, 118, 131, 141, 153, 168, 176, 201, 212, 224, 235, 248, 282, 282, 287, 290, 292, 293, 299, 335, 357, 360, 368, 373, 390, 396, 398, 400, 403, 405, 413, 425, 546, 554, 560, 561, 561, 563, 610, 617.", "Along (0, 0, ζ), ζ = 0: as above; ζ = 1/2*: 53, 61, 97, 118, 128, 134, 136, 142, 159, 192, 193, 197, 211, 254, 280, 287, 292, 300, 305, 305, 308, 315, 328, 336, 361, 373, 380, 383, 387, 403, 403, 418, 425, 433, 546, 551, 557, 563, 568, 572, 606, 619; ζ = 1: 69, 96, 111, 118, 131, 141, 153, 168, 176, 201, 212, 224, 235, 248, 282, 282, 287, 290, 292, 293, 299, 335, 357, 360, 368, 373, 390, 396, 398, 400, 403, 405, 413, 425, 546, 554, 560, 561, 561, 563, 610, 617."]}, "run_times": {"this_calculation": ["PBEsol single point (14 atoms, 4×4×4 k-mesh, spin-polarised): 27 s on 4 vCPUs (Intel Xeon).", "PBEsol single point, 66 runs (spin-polarised): from 94 s (14 atoms, 840 k-points) to 13 min (28 atoms, 420 k-points) on 16 vCPUs, summing to 7.4 h.", "PBEsol relaxation (14 atoms, 300 k-points, spin-polarised, 8 steps): 2.8 min on 16 vCPUs (Intel Xeon).", "phonopy, phonon spectrum and thermal properties from given force constants (14 atoms): 2 s on 4 vCPUs (AMD EPYC).", "phonopy, phonon dispersion from given force constants (14 atoms): 1 s on 4 vCPUs (AMD EPYC).", "Together these used 119 vCPU-hours."]}}